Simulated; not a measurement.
{"formula": "InN", "space_group": "P6_3mc", "property": "the elastic constants, and the bulk, shear and Young's moduli", "method": {"name": "small strains, starting from the crystal as relaxed in RPBE", "program": "our DFT code", "run_in": "RPBE", "as_run": ["Our DFT code strained the relaxed crystal, in RPBE."], "in_general": "The cell is strained slightly along each independent direction, its atoms are relaxed, and the elastic constants are read from the stresses, in the ground state's own method and magnetic order. The moduli are Hill's means for a dense polycrystal at 0 K. They say how a perfect crystal gives at first, and nothing of when it yields or breaks. Our DFT code, VASP or ABINIT gives the forces and stresses, and our own scripts fit the constants to them. Outside our DFT code they also relax the atoms, and they correct VASP's stress for its cutoff."}, "notes": ["Our DFT code strained the relaxed crystal, in RPBE."], "values": {"bulk_modulus_in_GPa": 112, "shear_modulus_in_GPa": 53, "Young's_modulus_in_GPa": 136}, "structure": {"cell": {"a": 3.611, "c": 5.836}, "sites": [["In", "2b", "1/3", "2/3", 0], ["N", "2b", "1/3", "2/3", 0.3788]], "relaxed_in": "RPBE", "starting_structure": "a measured one from the Crystallography Open Database"}, "notes_on_the_results": {"notes": ["Elastic constants in GPa (atoms relaxed under strains of about 2%, x along a and y in the plane of a and b): C₁₁ = 189, C₁₂ = 83.3, C₁₃ = 67.4, C₃₃ = 195, C₄₄ = 46.7.", "A polycrystal, by Hill's mean: bulk modulus 112 GPa, shear modulus 52.6 GPa, Young's modulus 136 GPa, Poisson's ratio 0.30."]}, "run_times": {"this_calculation": ["Our DFT code, RPBE relaxation in a fixed cell for the elastic constants, 4 runs (4 atoms, 5,200 k-points): from 8 s to 2.4 min (both of those: 3 steps) on 16 vCPUs, summing to 3.2 min."]}}